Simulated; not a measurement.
{"subject": "SiGe with V on 1.56% of the Si sites (3.7×10²⁰ cm⁻³)", "series": ["Dopants on 1.56% of the Si sites of SiGe (3.7×10²⁰ cm⁻³)", "V on Si in SiGe"], "host": {"name": "SiGe", "space_group": "F-43m", "conventional_vectors_ang": {"a": [5.547, 0.0, 0.0], "b": [0.0, 5.547, 0.0], "c": [0.0, 0.0, 5.547]}, "about": "Its lattice was relaxed beforehand in our DFT code, with r²SCAN. It's an ordered model of an alloy whose real crystals are usually disordered.", "conduction_edge_at": "0.83 of the way from Γ to X", "valence_edge_at": "Γ"}, "cell": {"about": "One neutral dopant in a periodic cell with the undoped lattice, so the dopants form an ordered array, all of them substitutional, with no pairs, clusters or compensating defects. It doesn't show whether so much can be dissolved, or how much of it would be active in a real sample. In particular, one neutral dopant can't form a negative DX centre by taking another's electron.", "formula": "Ge64Si63V", "nearest_dopants_apart_ang": 15.7, "vectors_ang": [[0.0, 11.094, 11.094], [11.094, 0.0, 11.094], [11.094, 11.094, 0.0]]}, "structure": {"method": "r²SCAN in VASP 6.6.1 (our patched build), on a k-mesh of 3×3×3, through Γ, with our own optimiser. PBEsol first relaxed 6 starts with no symmetry in a cell of 64 atoms: the dopant on its site, with its neighbours moved out or in, with a bond broken in either of two ways, and shaken. r²SCAN then relaxed the lowest few there, each with the symmetry that it nearly had, and the best once more with no symmetry and a bond stretched. The lowest, and up to three others that might be lower at this concentration, were then relaxed in this cell. A form with less symmetry is taken only if it's lower by about 0.03 eV. In r²SCAN, a dopant whose valence differs from the replaced atom's began with a moment, and unless one is given lost it, or was lower without it. A hybrid's own relaxation, which wasn't run, might trap a carrier that this leaves free.", "site": "Si site, beside 4 Ge", "point_group": "-43m", "keeps_the_site's_symmetry": true, "dopant's_move_ang": 0.0, "bonds_ang": ["Ge 2.458", "Ge 2.458", "Ge 2.458", "Ge 2.458"], "moment_bohr_magnetons": 2.5, "the_replaced_atom's_bonds_ang": ["Ge 2.402", "Ge 2.402", "Ge 2.402", "Ge 2.402"], "atoms_near_the_dopant_ang": ["V 0.000 0.000 0.000", "Ge 1.419 -1.419 1.419", "Ge 1.419 1.419 -1.419", "Ge -1.419 -1.419 -1.419", "Ge -1.419 1.419 1.419", "Si 2.780 2.780 -0.014", "Si -2.780 -2.780 -0.014", "Si 2.780 -0.014 2.780", "Si 0.013 -2.780 2.780", "Si -2.780 -0.014 -2.780", "Si 0.013 2.780 -2.780", "Si -0.014 2.780 2.780", "Si -2.780 0.014 2.780", "Si -2.780 2.780 0.014", "Si -0.014 -2.780 -2.780", "Si 2.780 0.014 -2.780", "Si 2.780 -2.780 0.014"]}, "lattice_strain": {"method": "r²SCAN in VASP 6.6.1 (our patched build): the doped cell's stress, less the undoped cell's and corrected for the plane waves' cutoff and the forces left on its atoms, over the host's stiffness. This is the strain that would free the cell, to first order, averaged over the dopant's orientations. It includes the free carriers' own effect. The bands below are at the undoped lattice, and the gap's further change is the undoped host's under this strain, in r²SCAN.", "known_error": "Against measured lattices, for 17 dopants in Si, Ge, diamond, GaAs, GaSb and two oxides, the median error in the strain over the dopants' density was 0.25 Å³, or 9%, with every sign right, which passed our check. In those oxides, Nb's in SrTiO₃ was 1% too large, and Sn's in In₂O₃ 37% too small. It has no layered host.", "mean_linear_strain_percent": 0.076, "linear_strain_over_the_dopants'_density_ang3": 2.07, "gap's_further_change_eV": 0.004}, "bands": {"method": "Each method is a self-consistent run in VASP 6.6.1 (our patched build) on the structure above, with a Gaussian smearing of 0.08 eV and no spin–orbit coupling. Our own script unfolds its orbitals by projecting them on the host's Bloch states. A doped cell's band edge is where most of the weight of the host's edge state has gone, so the dopant's own states may lie in the gap beyond it. Where the dopant splits degenerate states, an edge or valley is the mean of those that fold onto one k-point of the cell. Changes are from the same cell with no dopant, and an edge's own shift is against the mean potential at the cores of the host's atoms beyond the dopant's neighbours. A share on an atom is that of the weight within all the atoms' spheres. Carriers count as free where over half of their orbital (or 35%, if that gives a whole number of them) lies on the host's few states nearest the edge, or nearly all on its nearest dozen, and the edge itself holds some. Two filled orbitals that share one such state evenly count as one. The plane waves reach 330 eV, with the PAW files Ge_GW, Si_GW and V_sv. The undoped host's Fermi surface for that many carriers comes from fine k-meshes of its primitive cell, in the same method, at 0 K, and gives the rigid bands' values. The unfolded band's shift and slope at 4 pairs of k-points then give the values with the dopant, and those with the same carriers in a uniform background in its place. Those points lie away from the array's Bragg planes, on HSE06's surface for the nearest of 0.5, 1, 2 or 3 carriers in the cell. An ordered array also slows an orbital just by mixing in the host's states that it folds nearby, as a random alloy wouldn't. So the slope is divided by that which the same mixture of up to 14 of the nearest would have in the rigid bands. The Fermi level and the edges keep the array's repulsion between those states, except among nearly level ones, whose mean is taken. The optical mass is ne²/ε₀ωp², with ωp unscreened, so a measured plasma edge lies lower by about √ε∞. It has no enhancement by phonons. None of these functionals has the carriers' dynamical screening, which narrows a real doped crystal's gap, and only the hybrid has part of their exchange. The array folds host states near the valence edge onto each other, and the dopant's self-consistent potential mixes them. The scattering potential is the root-mean-square matrix element between those that first become nearly level, about 0.26 eV from the edge and 0.49 Å⁻¹ apart, times the cell's volume. Where a second band is nearly level at the same wavevector, the mean includes the element with it too, which may be zero by symmetry. In the Born approximation the rate of scattering between them goes as its square. It isn't a mobility, and says nothing of scattering between other states. It's left out where the dopant mixes them strongly with further levels. Levels are from the doped cell's valence edge, and their ranges are over the k-points that were run. The dopant's own are the states with over a quarter of their weight on it, within the energies that were looked at.", "known_error": "The masses missed our check against measured plasma energies: for 10 pairs of host and dopant, HSE06's median error was 32%, and the meta-GGAs' 19 to 34%. In HSE06, Mo in In₂O₃ got no mass, and counts as a miss. P in Ge was within 1%, Sn in In₂O₃ about 10% too light, C in GaAs 45% too heavy, and Nb in SrTiO₃ 65% too light. Two labs' masses for Al in ZnO themselves differ by a factor of 1.8. The rise of the absorption edge, or of the Fermi level over the valence edge, missed our check: for 10 donors in oxides and GaN, HSE06's was always above the measured one, by a median of 0.24 eV, or 82%, and the meta-GGAs' by 0.23 to 0.29 eV. It had the right order in 39 of the 41 pairs of one lab's samples that differ by over 0.05 eV. The gap's narrowing by carriers missed our check: for Si in β-Ga₂O₃ and Zn in GaAs, HSE06 gave only about 12% of that inferred from measurements, and the meta-GGAs about 5%. In our tests on F in ZnO and Al in Si, a cutoff of 620 eV with finer grids moved the meta-GGAs' change of gap, Fermi level and mass by at most 1%. For Al in 54 atoms of Si, a finer k-mesh moved HSE06's by 3%, 1% and under 1%. The array's shape matters. For 147 dopants in two shapes of cell, scaled to one concentration, r²SCAN's change of gap differed by a median of 0.012 eV (28% of it), and for one in ten by over 0.04 eV, or more than its own size. Between two shapes of cell, for 120 donors and acceptors in r²SCAN, the dopant's effect on the Fermi level differed by a median of 0.006 eV (2% of its depth), and for one in ten by over 0.04 eV (9%). Its effect on the mass differed by under 4% of the mass for nine in ten. ", "r²SCAN, a meta-GGA": {"k_mesh": "5×5×5, through Γ", "spin": "It was started with a moment, and the array's moments are all parallel. An edge's level is the two spins' mean.", "outcome": "Each dopant gives 1 free hole to the host's valence band, or 3.7×10²⁰ cm⁻³.", "moment_bohr_magnetons": {"cell": 2.33, "in_the_dopant's_sphere": 2.05, "in_its_neighbours'": -0.14}, "undoped_gap_eV": 0.774, "gap_change_eV": 0.053, "conduction_edge": {"shift_eV": 0.027, "weight_kept_percent": 91, "on_the_dopant_percent": 4.9, "minority_spin_over_majority_eV": 0.003}, "valence_edge": {"shift_eV": -0.026, "weight_kept_percent": 93, "on_the_dopant_percent": 6.2, "minority_spin_over_majority_eV": 0.067}, "next_valleys": [{"band": "conduction", "at": "L", "from_the_edge_when_undoped_eV": 0.421, "change_eV": -0.006}], "free_holes": {"with_the_dopant": {"fermi_level_below_the_valence_edge_eV": 0.146, "fermi_level_below_the_conduction_edge_eV": 0.973, "optical_mass_in_electron_masses": 0.368, "unscreened_plasma_energy_eV": 1.17}, "undoped_in_a_uniform_background": {"gap_change_eV": 0.008, "fermi_level_below_the_valence_edge_eV": 0.19, "optical_mass_in_electron_masses": 0.292, "unscreened_plasma_energy_eV": 1.32}, "undoped_with_rigid_bands": {"fermi_level_below_the_valence_edge_eV": 0.19, "optical_mass_in_electron_masses": 0.292, "unscreened_plasma_energy_eV": 1.32, "states_at_the_fermi_level_per_eV_cm3": 3e+21}, "rigid_bands'_change_with_spin_orbit_coupling": {"fermi_level's_depth_eV": 0.053, "optical_mass_percent": 15}}, "band_at_the_fermi_surface": {"slope_over_the_undoped_band's": 0.79, "at_each_pair_of_k_points": [0.78, 0.78, 0.79, 0.81], "with_only_the_seven_nearest_put_down_to_the_array": 0.79, "with_the_array's_own_slowing": 0.77, "weight_kept_percent": 81, "on_the_dopant_percent": 13.0, "mostly_in_its_shell": "d", "on_the_replaced_atom_when_undoped_percent": 0.6}, "scattering_potential_for_holes_eV_ang3": 45.0, "dopant's_own_levels": [{"shell": "d", "lies": "in the valence band", "spin": "majority", "mean_eV": -0.36, "range_eV": [-0.49, -0.19], "filled_percent": 99, "on_the_dopant_percent": 62}, {"shell": "d", "lies": "in the conduction band", "spin": "majority", "mean_eV": 1.29, "range_eV": [1.01, 1.64], "filled_percent": 0, "on_the_dopant_percent": 42}, {"shell": "d", "lies": "in the conduction band", "spin": "minority", "mean_eV": 1.94, "range_eV": [1.6, 2.27], "filled_percent": 0, "on_the_dopant_percent": 32}], "energies_looked_at_eV": [-1.3, 2.4]}, "TASK, a meta-GGA made for band gaps": {"k_mesh": "5×5×5, through Γ", "spin": "It was started with a moment, and the array's moments are all parallel. An edge's level is the two spins' mean.", "outcome": "Each dopant gives 1 free hole to the host's valence band, or 3.7×10²⁰ cm⁻³.", "moment_bohr_magnetons": {"cell": 2.56, "in_the_dopant's_sphere": 2.4, "in_its_neighbours'": -0.24}, "undoped_gap_eV": 1.105, "gap_change_eV": 0.04, "conduction_edge": {"shift_eV": 0.023, "weight_kept_percent": 83, "on_the_dopant_percent": 13.0, "split_in_the_majority_spin_between": [{"shift_eV": -0.01, "weight_percent": 69}, {"shift_eV": 0.129, "weight_percent": 13}, {"shift_eV": 0.239, "weight_percent": 13}], "minority_spin_over_majority_eV": 0.023}, "valence_edge": {"shift_eV": -0.017, "weight_kept_percent": 92, "on_the_dopant_percent": 5.7, "minority_spin_over_majority_eV": 0.115}, "next_valleys": [{"band": "conduction", "at": "L", "from_the_edge_when_undoped_eV": 0.541, "change_eV": null}], "free_holes": {"with_the_dopant": {"fermi_level_below_the_valence_edge_eV": 0.158, "fermi_level_below_the_conduction_edge_eV": 1.303, "optical_mass_in_electron_masses": 0.351, "unscreened_plasma_energy_eV": 1.2}, "undoped_in_a_uniform_background": {"gap_change_eV": 0.009, "fermi_level_below_the_valence_edge_eV": 0.213, "optical_mass_in_electron_masses": 0.267, "unscreened_plasma_energy_eV": 1.37}, "undoped_with_rigid_bands": {"fermi_level_below_the_valence_edge_eV": 0.213, "optical_mass_in_electron_masses": 0.267, "unscreened_plasma_energy_eV": 1.38, "states_at_the_fermi_level_per_eV_cm3": 2.7e+21}}, "band_at_the_fermi_surface": {"slope_over_the_undoped_band's": 0.78, "at_each_pair_of_k_points": [0.76, 0.76, 0.78, 0.8], "with_only_the_seven_nearest_put_down_to_the_array": 0.78, "with_the_array's_own_slowing": 0.74, "weight_kept_percent": 77, "on_the_dopant_percent": 13.0, "mostly_in_its_shell": "d", "on_the_replaced_atom_when_undoped_percent": 0.6}, "dopant's_own_levels": [{"shell": "d", "lies": "in the valence band", "spin": "majority", "mean_eV": -0.4, "range_eV": [-0.54, -0.24], "filled_percent": 100, "on_the_dopant_percent": 65}, {"shell": "d", "lies": "in the conduction band", "spin": "majority", "mean_eV": 1.37, "range_eV": [1.09, 1.61], "filled_percent": 0, "on_the_dopant_percent": 48}], "energies_looked_at_eV": [-1.3, 2.8]}, "LAK, a meta-GGA made for gaps and bonding": {"k_mesh": "5×5×5, through Γ", "spin": "It was started with a moment, and the array's moments are all parallel. An edge's level is the two spins' mean.", "outcome": "Each dopant gives 1 free hole to the host's valence band, or 3.7×10²⁰ cm⁻³.", "moment_bohr_magnetons": {"cell": 2.48, "in_the_dopant's_sphere": 2.11, "in_its_neighbours'": -0.15}, "undoped_gap_eV": 1.111, "gap_change_eV": 0.035, "conduction_edge": {"shift_eV": 0.023, "weight_kept_percent": 90, "on_the_dopant_percent": 6.9, "minority_spin_over_majority_eV": 0.007}, "valence_edge": {"shift_eV": -0.012, "weight_kept_percent": 92, "on_the_dopant_percent": 6.8, "minority_spin_over_majority_eV": 0.074}, "next_valleys": [{"band": "conduction", "at": "L", "from_the_edge_when_undoped_eV": 0.451, "change_eV": -0.011}], "free_holes": {"with_the_dopant": {"fermi_level_below_the_valence_edge_eV": 0.137, "fermi_level_below_the_conduction_edge_eV": 1.283, "optical_mass_in_electron_masses": 0.403, "unscreened_plasma_energy_eV": 1.12}, "undoped_in_a_uniform_background": {"gap_change_eV": 0.007, "fermi_level_below_the_valence_edge_eV": 0.187, "optical_mass_in_electron_masses": 0.307, "unscreened_plasma_energy_eV": 1.28}, "undoped_with_rigid_bands": {"fermi_level_below_the_valence_edge_eV": 0.187, "optical_mass_in_electron_masses": 0.307, "unscreened_plasma_energy_eV": 1.28, "states_at_the_fermi_level_per_eV_cm3": 3.1e+21}}, "band_at_the_fermi_surface": {"slope_over_the_undoped_band's": 0.79, "at_each_pair_of_k_points": [0.78, 0.79, 0.79, 0.8], "with_only_the_seven_nearest_put_down_to_the_array": 0.79, "with_the_array's_own_slowing": 0.77, "weight_kept_percent": 82, "on_the_dopant_percent": 12.0, "mostly_in_its_shell": "d", "on_the_replaced_atom_when_undoped_percent": 0.6}, "dopant's_own_levels": [{"shell": "d", "lies": "in the valence band", "spin": "majority", "mean_eV": -0.48, "range_eV": [-1.14, -0.25], "filled_percent": 100, "on_the_dopant_percent": 55}, {"shell": "d", "lies": "in the conduction band", "spin": "majority", "mean_eV": 1.51, "range_eV": [1.22, 1.85], "filled_percent": 0, "on_the_dopant_percent": 44}, {"shell": "d", "lies": "in the conduction band", "spin": "minority", "mean_eV": 2.22, "range_eV": [1.89, 2.53], "filled_percent": 0, "on_the_dopant_percent": 33}], "energies_looked_at_eV": [-1.1, 2.7]}, "no_result": {"HSE06": "It wasn't run in this cell."}, "agreement": "The methods agree on the number of free carriers. At the undoped lattice the gap widens in r²SCAN, TASK and LAK. Against the rigid bands', the optical mass rises in r²SCAN, TASK and LAK."}, "run_times": ["PBEsol relaxation of a doped cell in VASP, 6 runs (64 atoms): 667 to 1,086 s each on 8 vCPUs (AMD EPYC).", "r²SCAN relaxation of a doped cell in VASP, 2 runs (64 atoms): 669 to 724 s each on 16 vCPUs (AMD EPYC, Intel Xeon).", "r²SCAN relaxation of a doped cell in VASP, 2 runs (64 to 128 atoms): 1,257 to 2,253 s each on 32 vCPUs (AMD EPYC).", "r²SCAN stress of the doped cell in VASP (128 atoms): 4,005 s on 32 vCPUs (Intel Xeon).", "r²SCAN stress of the undoped cell in VASP (128 atoms): 1,662 s on 32 vCPUs (AMD EPYC).", "r²SCAN bands of the doped cell in VASP (128 atoms): 3,105 s on 32 vCPUs (AMD EPYC).", "r²SCAN bands of the undoped cell in VASP (128 atoms): 986 s on 32 vCPUs (AMD EPYC).", "r²SCAN bands of the undoped cell with carriers in a uniform background in VASP (128 atoms): 1,625 s on 32 vCPUs (AMD EPYC).", "TASK bands of the doped cell in VASP (128 atoms): 3,031 s on 32 vCPUs (AMD EPYC).", "TASK bands of the undoped cell in VASP (128 atoms): 1,532 s on 32 vCPUs (AMD EPYC).", "TASK bands of the undoped cell with carriers in a uniform background in VASP (128 atoms): 2,264 s on 32 vCPUs (AMD EPYC).", "LAK bands of the doped cell in VASP (128 atoms): 4,795 s on 32 vCPUs (AMD EPYC).", "LAK bands of the undoped cell in VASP (128 atoms): 1,574 s on 32 vCPUs (AMD EPYC).", "LAK bands of the undoped cell with carriers in a uniform background in VASP (128 atoms): 1,281 s on 32 vCPUs (AMD EPYC)."]}